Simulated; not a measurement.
{"reaction": "[GaH3]2 → 2 GaH3", "what": "Splitting the dimer of gallium trihydride, in the gas", "about": "Each species is calculated as one uncharged molecule in vacuum, in its lowest form found, whatever its form in a real solid, liquid or vapour. Molecules are chosen to fill series, and some have never been made.", "series": ["Splitting the dimer of MH3, in the gas", "Splitting the dimer of GaH2Z, in the gas", "Splitting the dimer of GaZ3, in the gas"], "method": {"program": "The DFT code, in Gaussian basis sets, with all electrons and scalar relativity (X2C).", "structures": "Shapes, conformers and spins were searched with the learned potential OrbMol-v2. The lowest few of each spin were then relaxed in PBE0-D3(BJ), which also gave the harmonic vibrations. That used x2c-TZVPPall on C and H, and the energies' basis on other atoms.", "energies": "Single points on those structures, each with a search for lower electronic states, in x2c-TZVPPall (quadruple zeta from K on) with added diffuse functions, and with no counterpoise correction. Open shells are unrestricted, and so is a singlet where that lowers it. Each species has the spin that is lowest in ωB97M-V, which is the main method. ωB97M(2) is a double hybrid.", "CCSD(T)": "On restricted Hartree–Fock orbitals, in x2c-TZVPPall, plus MP2's change on going to x2c-QZVPPall with added diffuse functions. Hf to Hg instead have cc-pwCVTZ-PP and cc-pwCVQZ-PP, with core potentials. The valence is correlated, with any shells just under it, and the rest is frozen. It isn't extrapolated to a complete basis.", "thermal_terms": "An ideal gas at 1 bar, of rigid rotors with PBE0-D3(BJ)'s unscaled harmonic vibrations. The entropy of modes under about 100 cm⁻¹ is damped by Grimme's formula. Only one conformer counts, so entropies and free energies of floppy molecules are rough. All the methods share these terms, and the spin–orbit shift.", "charges_and_bond_orders": "Intrinsic charges and spin populations come from the DFT code's own form of intrinsic atomic orbitals, and bond orders are Wiberg–Mayer indices in similar orbitals.", "spin_orbit_coupling": "Only degenerate radicals' first-order lowering is counted, from their PBE0 orbitals, or for a free atom from the DFT code's built-in PBE atom."}, "check_against_measurements": "This reaction counts as unchecked, as the check had too few cases like it. On 20 measured enthalpies of splitting dimers (halides of Li, Na, K, Al, Ga, In, Sn and Fe, and Al2Me6), ωB97M-V is off by a mean of 5 kJ/mol (3.1%), and passes the marks that were set beforehand.", "check_of_the_search": "Of 139 random reactions that were searched again, with 2.5 times the effort and other random starts, 0 of 263 species and 2 of 32 saddles came out over 4 kJ/mol lower. The largest fall in a barrier was 41 kJ/mol (13%). The reaction enthalpies moved by a mean of 0.1 kJ/mol (0.04%). That leaves out 1 whose repeat hadn't ended.", "products_less_reactants": {"enthalpy_at_298_K_kJ_per_mol": {"ωB97M-V": 97.5, "PBE0-D3(BJ)": 111.3, "r²SCAN-D4": 118.5, "ωB97M(2)": 104.2, "CCSD(T)": 107.3}, "agreement": "The 5 values agree on its sign. They span 21 kJ/mol, or 21% of ωB97M-V's.", "its_parts_kJ_per_mol": {"ωB97M-V electronic energy": 107.7, "spin–orbit shift": 0.0, "PBE0-D3(BJ) zero-point energy": -15.2, "heating to 298 K": 5.0}, "PBE0-D3(BJ)_entropy_at_298_K_J_per_mol_K": 140, "ωB97M-V_Gibbs_energy_at_1_bar_kJ_per_mol": {"298 K": 56, "500 K": 28, "700 K": 0}, "D3(BJ)_dispersion's_part_of_PBE0's_value_kJ_per_mol": 5.8}, "ceilings_on_the_rate": {"method": "A rough ceiling, as no path was searched: the equilibrium constant, times the rate at which the two products would rejoin if every collision of hard spheres 5 Å across did so, and at most kT/h. A barrier to rejoining, a change of spin or the need to line up makes the real rate lower, perhaps by powers of ten. It's the forward rate alone, in the high-pressure limit, so a small molecule at a reactor's pressure can be far slower, and a surface far faster. The rates aren't checked against measurements, and an error of 10 kJ/mol changes one 8-fold at 300 °C. The methods share their entropies, whose error can be tenfold too, and isn't in the spread.", "200 °C": {"log10_of_the_rate_per_s": {"ωB97M-V": 6.0, "PBE0-D3(BJ)": 4.5, "r²SCAN-D4": 3.7, "ωB97M(2)": 5.3, "CCSD(T)": 4.9}, "spread_across_methods_in_powers_of_ten": 2.3, "in_ωB97M-V": {"set_by": "the products' parting", "ΔH_kJ_per_mol": 97, "log10_of_the_prefactor_of_exp(−ΔH/RT)_per_s": 16.7}}, "300 °C": {"log10_of_the_rate_per_s": {"ωB97M-V": 7.8, "PBE0-D3(BJ)": 6.6, "r²SCAN-D4": 5.9, "ωB97M(2)": 7.2, "CCSD(T)": 7.0}, "spread_across_methods_in_powers_of_ten": 1.9, "in_ωB97M-V": {"set_by": "the products' parting", "ΔH_kJ_per_mol": 96, "log10_of_the_prefactor_of_exp(−ΔH/RT)_per_s": 16.6}}, "400 °C": {"log10_of_the_rate_per_s": {"ωB97M-V": 9.1, "PBE0-D3(BJ)": 8.0, "r²SCAN-D4": 7.5, "ωB97M(2)": 8.6, "CCSD(T)": 8.3}, "spread_across_methods_in_powers_of_ten": 1.6, "in_ωB97M-V": {"set_by": "the products' parting", "ΔH_kJ_per_mol": 95, "log10_of_the_prefactor_of_exp(−ΔH/RT)_per_s": 16.5}}}, "species": [{"species": "[GaH3]2", "name": "gallium trihydride dimer", "formula": "H6Ga2", "spin": "singlet", "starts_relaxed": {"by the learned potential": 40, "by DFT, until clearly higher": 3}, "in_PBE0-D3(BJ)": {"bonds_to_the_centre": [{"ligand": "H", "count": 4, "distances_Å": {"Ga–H": 1.538}, "bond_order": 0.96, "relaxed_force_constant_N_per_m": 242, "ligand's_intrinsic_charge_e": -0.13}, {"ligand": "H", "count": 2, "binds": "bridging", "distances_Å": {"Ga–H": [1.742, 1.743]}, "sum_of_those_bonds'_orders": 0.94, "ligand's_intrinsic_charge_e": -0.13}], "angles_degrees": {"H–Ga–H": [85, 108, 131]}, "distance_between_the_centres_Å": 2.57, "bond_order_between_the_centres": 0.41, "centre's_charge_e": {"intrinsic": 0.39, "Bader": 1.17}, "dipole_moment_D": 0.0, "highest_filled_level_eV": -8.7, "orbital_gap_eV": 7.53, "zero_point_energy_kJ_per_mol": 113.6, "entropy_at_298_K_J_per_mol_K": 297, "strongest_harmonic_infrared_bands_[cm⁻¹,km/mol]": [[673, 503], [1272, 197], [1333, 937], [2034, 125], [2052, 339]], "atoms_Å": "Ga 0.000 0.000 0.000; H 1.361 -0.510 0.505; H -0.679 -0.148 -1.373; H -1.191 -0.340 1.226; Ga -1.368 1.318 1.731; H -2.728 1.826 1.219; H -0.173 1.657 0.508; H -0.692 1.471 3.105"}}, {"species": "GaH3", "name": "gallium trihydride", "formula": "H3Ga", "spin": "singlet", "starts_relaxed": {"by the learned potential": 16, "by DFT, until clearly higher": 3}, "in_PBE0-D3(BJ)": {"bonds_to_the_centre": [{"ligand": "H", "count": 3, "distances_Å": {"Ga–H": 1.554}, "bond_order": 0.95, "relaxed_force_constant_N_per_m": 228, "ligand's_intrinsic_charge_e": -0.16}], "angles_degrees": {"H–Ga–H": [120]}, "centre's_charge_e": {"intrinsic": 0.47, "Bader": 1.18}, "dipole_moment_D": 0.0, "highest_filled_level_eV": -8.59, "orbital_gap_eV": 6.77, "zero_point_energy_kJ_per_mol": 49.2, "entropy_at_298_K_J_per_mol_K": 218, "strongest_harmonic_infrared_bands_[cm⁻¹,km/mol]": [[732, 157], [766, 275], [1989, 496]], "atoms_Å": "Ga 0.000 0.000 0.000; H 0.301 0.939 -1.200; H 1.107 -0.299 1.048; H -1.408 -0.639 0.152"}}], "notes_on_the_results": {"remarks": ["The dimer is bridged by 2 H."]}, "run_times": ["search over shapes, conformers and spins, with the learned potential OrbMol-v2, 2 runs (4 to 8 atoms): 14 to 56 s each on 4 vCPUs (AMD EPYC).", "PBE0-D3(BJ) relaxations and vibrations, in the DFT code, 2 runs (4 to 8 atoms): 41 to 203 s each on 4 vCPUs (AMD EPYC).", "single points in four functionals, with PBE0's charges and bond orders, in the DFT code, 2 runs (4 to 8 atoms): 22 to 70 s each on 4 vCPUs (AMD EPYC).", "CCSD(T) in a triple-zeta basis, and MP2 in a quadruple-zeta one, in the DFT code (8 atoms): 21 s on 8 vCPUs (AMD EPYC).", "CCSD(T) in a triple-zeta basis, and MP2 in a quadruple-zeta one, in the DFT code (4 atoms): 6 s on 4 vCPUs (AMD EPYC)."]}